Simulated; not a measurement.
{"formula": "Ca6TeSe5", "space_group": "C2/m", "property": "large polarons", "method": {"name": "r²SCAN+rVV10, by Fröhlich's model and Feynman's solution of it, from the band masses, the Born charges and the vibrations at Γ, with the response to a field in r²SCAN", "program": "dft", "known_error": "In our tests on six simple semiconductors and halides, the electrons' coupling lay within 20% of the value that follows from measurements in five (listed by Devreese, arXiv:cond-mat/0004497) and was half of it in CuCl (whose measured phonon we took from memory), and holes, edges of d or f bands and compounds of Pb, Bi or Po weren't tested."}, "notes": ["Spin–orbit coupling is left out. Where an edge is made of the levels of Te or Se, other than s levels, it can change that carrier's mass severalfold, and the other values change with the mass.", "Masses are in electron masses, at the polar phonons' energy from each band edge, and α is the Fröhlich coupling. The model leaves out short-range forces, which can trap a carrier whatever its α.", "Here k is in the reciprocal vectors of the cell that is given.", "The remaining notes are on the crystal's structure and ground state.", "The gap in r²SCAN+rVV10 is typically 20 to 30% too narrow, by our tests.", "With spin–orbit coupling a gap in r²SCAN+rVV10 is usually too narrow, so it needn't be nearer the real one than the gap without."], "values": {"electron_frohlich_coupling": null, "electron_polaron_binding_meV": null, "electron_polaron_mass_m_e": null, "hole_frohlich_coupling": 1.58, "hole_polaron_binding_meV": 51, "hole_polaron_mass_m_e": 0.9, "mean_longitudinal_polar_phonon_meV": 32}, "structure": {"cell": {"a": 7.333, "b": 12.696, "c": 7.328, "beta": 109.5}, "sites": [["Ca", "4i", 0.2591, 0, 0.7443], ["Ca", "8j", 0.2427, 0.3277, 0.7452], ["Te", "2a", 0, 0, 0], ["Se", "2d", 0, 0.5, 0.5], ["Se", "4g", 0, 0.3334, 0], ["Se", "4h", 0, 0.1649, 0.5]], "relaxed_in": "r²SCAN+rVV10", "starting_structure": "a calculated one from the Alexandria database"}, "ground_state": {"method": "r²SCAN+rVV10", "program": "dft", "energy_above_hull_meV_per_atom": 16, "magnetic_order": "none"}, "notes_on_the_results": {"notes": ["ε∞ is 5.27 and ε₀ is 11.1, and 1/ε∞ − 1/ε₀, as a mean over directions, is 0.0998. The longitudinal polar modes that screen most lie at about 33 meV.", "Electrons, at the zone-boundary point k = (0.5, 0.5, −0.5): the conductivity mass is 0.39, and α uses ⟨√m⟩² = 0.43. Summed over the polar modes, α is 1.36, and with a mean phonon of 32 meV the length √(ħ/2mω) is 16.6 Å. The polaron is bound by 44.1 meV, and its mass is 0.52. With the band's anisotropy, the coupling adds to the polaron's mass, to first order, as α = 1.55 would in a round band. By direction and band, the masses run from about 0.28 to 1.4 or more, so one mass stands for them only roughly. None of these numbers for the electrons counts as a value, since in r²SCAN+rVV10 another valley at the zone-boundary point k = (0, 1, 0), or a flat stretch of the band, lies within 0.05 eV of their edge, and the model leaves that out.", "Holes, at Γ: the conductivity mass is 0.66, and α uses ⟨√m⟩² = 0.58, over 3 bands. Summed over the polar modes, α is 1.58, and with a mean phonon of 32 meV the length √(ħ/2mω) is 14.3 Å. The polaron is bound by 51.3 meV, and its mass is 0.90. The bands' mixing, which is left out, would make the polaron heavier. By direction and band, the masses run from about 0.21 to 1.0 or more, so one mass stands for them only roughly.", "Each band within 0.12 eV of an edge is calculated out to 0.4 Å⁻¹ from it, and interpolated smoothly between the calculated directions. The conductivity mass is from the carriers' mean squared speed in those bands, by Boltzmann's weights. Their kT is set to two fifths of the phonons' energy, so that a parabolic band's current would be carried at that energy.", "For the coupling and the range of masses, a band is taken as a parabola in each direction, which understates α and the polaron's mass where it flattens further out. Where it doesn't reach the phonons' energy, the parabola is fitted where it comes nearest to that, and is rough. In the coupling, a split-off band counts by its Boltzmann factor at 300 K, or is left out if it's over 0.04 eV away and flat in some direction. A polaron's mass is the conductivity mass times the factor that Feynman's whole solution gives for the ellipsoid that best fits its band."]}, "run_times": {"this_property": ["r²SCAN+rVV10 finite-difference Γ-point phonons with their ground state (12 atoms, 60 k-points): 63 s on 16 vCPUs (AMD EPYC).", "r²SCAN DFPT permittivity and Born charges with their ground state (12 atoms, 60 k-points, further k-points of its own for the field's response): 29 s on 16 vCPUs (AMD EPYC).", "r²SCAN+rVV10 single point with band energies, 2 runs (12 atoms, 36 k-points): 13 s (bands at 189 k-points) and 23 s (bands at 105 k-points) on 16 vCPUs.", "r²SCAN+rVV10 single point with band energies, 2 runs (12 atoms, 36 k-points, bands at 5 k-points): 18 to 26 s each on 4 vCPUs (Intel Xeon).", "Together these used 37 vCPU-minutes."]}}